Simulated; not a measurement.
{"formula": "Au3AlBi2", "space_group": "Pm", "property": "electric field gradients and quadrupole couplings", "method": {"name": "r²SCAN", "program": "dft", "known_error": "These runs use's own PAW data, which differ from the ground state's."}, "notes": ["Spin–orbit coupling is left out, which can move the gradients at and beside Au and Bi. In our tests it moved some heavy elements' by next to nothing, and Bi's in Bi₂Se₃ by over half."], "values": {"sites": {"Au1": {"Vzz_1e21_V_per_m2": -12.1, "asymmetry": 0.1, "isotope": "197Au", "quadrupole_coupling_size_MHz": 160, "highest_NQR_line_MHz": 80.4}, "Au2": {"Vzz_1e21_V_per_m2": -10.8, "asymmetry": 0.55, "isotope": "197Au", "quadrupole_coupling_size_MHz": 142, "highest_NQR_line_MHz": 74.6}, "Au3": {"Vzz_1e21_V_per_m2": -10.2, "asymmetry": 0.63, "isotope": "197Au", "quadrupole_coupling_size_MHz": 135, "highest_NQR_line_MHz": 71.7}, "Al": {"Vzz_1e21_V_per_m2": 2.01, "asymmetry": 0.01, "isotope": "27Al", "quadrupole_coupling_size_MHz": 7.12, "highest_NQR_line_MHz": 2.14}, "Bi1": {"Vzz_1e21_V_per_m2": 13.6, "asymmetry": 0.53, "Vzz_axis": "at 82° to its shortest bond (to Au)", "isotope": "209Bi", "quadrupole_coupling_size_MHz": 139, "highest_NQR_line_MHz": 22.6}, "Bi2": {"Vzz_1e21_V_per_m2": -8.71, "asymmetry": 0.65, "Vzz_axis": "at 45° to its shortest bond (to Au)", "isotope": "209Bi", "quadrupole_coupling_size_MHz": 88.9, "highest_NQR_line_MHz": 14.3}}}, "structure": {"cell": {"a": 4.241, "b": 3.974, "c": 7.862, "beta": 92.34}, "sites": [["Au", "1a", 0, 0, 0], ["Au", "1a", 0.4507, 0, 0.7476], ["Au", "1b", 0.6673, 0.5, 0.5238], ["Al", "1b", 0.0506, 0.5, 0.7789], ["Bi", "1a", 0.1099, 0, 0.3947], ["Bi", "1b", 0.5507, 0.5, 0.1366]], "relaxed_in": "r²SCAN", "starting_structure": "a calculated one from the Alexandria database"}, "ground_state": {"method": "r²SCAN", "program": "dft", "energy_above_hull_meV_per_atom": 86, "magnetic_order": "none"}, "notes_on_the_results": {"notes": ["The gradients are for atoms at rest. Vzz is the tensor's principal value of largest size. A coupling is the size of eQVzz/h, for the isotope's tabulated quadrupole moment Q (Stone, IAEA, INDC(NDS)-0833, 2021, and for Bi arXiv:2503.19488). A site's number counts its element's sites in the structure's order.", "By Löwdin's projections in the DFT code, Bi1's p orbital along the axis of Vzz holds 1.05 electrons, and the two across it 1.06 each on average; Bi2's p orbital along the axis of Vzz holds 1.08 electrons, and the two across it 1.06 each on average. These counts move charge from anions to cations, so they compare only between sites with like neighbours, and to about 0.03 electron. In our tests an imbalance of under 0.2 electron followed the gradient poorly.", "The gradient at Au1, Au2 and Au3 is less sure than the known error says. Those of linear gold(I) were 11 to 38% too small, and those of square-planar gold(III) up to 1.9 mm/s off, most of all where the measured one is near zero.", "At Au1, Au2, Au3 and Al, a coarser mesh of k-points may change the gradient by up to a quarter, or by 0.04 × 10²¹ V/m² where it is small.", "The remaining notes are on the crystal's structure and ground state.", "The crystal's relaxation began in space group P1 with 6 atoms in the primitive cell, and ended within 0.03 Å of the higher symmetry of space group Pm."]}, "run_times": {"this_property": ["r²SCAN single point with electric field gradients (6 atoms, 3,120 k-points): 1.9 min on 16 vCPUs (Intel Xeon).", "r²SCAN single point with electric field gradients on a coarser k-mesh as a check (6 atoms, 1,408 k-points): 69 s on 4 vCPUs (Intel Xeon).", "r²SCAN single point (6 atoms, 700 k-points): 51 s on 4 vCPUs (AMD EPYC).", "Together these used 38 vCPU-minutes."]}}